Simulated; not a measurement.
{"material": "amorphous SiO₂/largely crystalline HfO₂ with an oxide layer of 75% P and 25% Li", "family": "dipole layers between amorphous silica and largely crystalline hafnia", "design": {"dopant": "Li", "codopant": "P", "share": 75}, "added_cations_1e14_per_cm2": {"Li": 1.81, "P": 5.44}, "method": "Learned potentials made this structure. NEP89 quenched the two films, and PET-MAD relaxed them, and then, with every mass set to 25 u, melted the middle of the stack at 5000 K, held it at 3200 K for 4.5 ps, cooled it to 1400 K in 9 ps and then to 100 K, and relaxed it. r²SCAN at 500 eV (PAW, Γ point, dipole correction) then relaxed it for up to 12 steps, towards 0.12 eV/Å. Atoms tagged 0 stayed where the potentials put them, and those tagged 2 moved as one body. The undoped stacks' and crystalline oxides' values were calculated beforehand in the DFT code, with the same PAW files. A threshold shift is the vacuum step of a blank, which is the same stack with a layer of HfO₂, less this stack's. In trials with P alone, no chain of bonds joined the silica to the hafnia in 3 of 16 cells. The shift of such a cell is that of two separate faces with the oxide between them, and not of a bonded gate stack.", "check_against_measurements": "This method missed its check: for six elements, differences between mean shifts were 0.32 V off, where 0.25 was allowed and predicting no change gives 0.44. That supports a large change's direction, and not its size. The other quantities are unchecked. No measured shift was compared for Li. No measured shift was compared for P.", "limits": "There is no silicon channel, gate metal or fixed charge, and the layer was put at the interface by hand. The potentials have no explicit long-range electrostatics. PET-MAD's energies favour large dipoles more than r²SCAN's do, so it probably exaggerates differences between layers. The slab's free faces can set its gap. The melt's height is fixed by an assumed volume for each oxide, which the added thickness mostly repeats.", "note": "This is one small glass. Its step scatters from glass to glass by 0.6 to 1.2 V, depending on the layer, so only the mean of many is a prediction. A state's shares are as the DFT code divides it among the atoms, and another division would give other shares.", "zero_of_the_shifts": "The blank only adds HfO₂ to HfO₂, which should shift nothing, yet its vacuum step lies 0.26 ± 0.05 V from that of the stack with no layer, for an unknown cause. So the zero of these shifts is unsure by about that much, and those from the blank were mostly more negative than the measured ones.", "threshold_shift_of_all_cells_V": {"mean": -0.681, "standard_error": 0.123, "cells": 127, "mean_from_the_stack_with_no_layer": -0.417}, "r2SCAN": {"vacuum_step_hafnia_less_silica_eV": -3.644, "slab_gap_eV": 1.788, "highest_filled_state_shares": {"Si": 0.05, "O": 0.92, "Hf": 0.0, "P": 0.0, "Li": 0.03}, "lowest_empty_state_shares": {"Si": 0.0, "O": 0.41, "Hf": 0.59, "P": 0.0, "Li": 0.0}, "threshold_shift_V": 2.165, "largest_force_left_eV_per_angstrom": 0.103, "dopants": {"Li": {"effective_coordination_number": 1.94, "oxygen_bond_angstrom": 1.83, "share_of_its_oxygens_on_Si": 0.25, "share_of_its_oxygens_on_Hf": 0.0}, "P": {"effective_coordination_number": 3.74, "oxygen_bond_angstrom": 1.537, "share_of_its_oxygens_on_Si": 0.05, "share_of_its_oxygens_on_Hf": 0.5}}, "Si_O_Si_bridges": 47, "oxygens_on_one_Si": 2, "O_O_bonds": 0}, "structure_from_the_learned_potentials": {"cell_angstrom": [10.5, 10.5, 30.0], "elements": "Si O Si O O O O O O Si O O Si O O O Si O O O Si O O O Si O O O O O Si O Si Si Si Si Si Si O O O O O Si Si O O O Si O O Si O Si Si O O Si O Si O O O O Si O O O O O Si O O Hf O O O O O O O O Hf Hf O Hf O O Hf O O O O O O O O O Hf Hf Hf Hf Hf Hf Hf O Hf O O O O O Hf Hf Hf Hf O O O Hf O O O Hf O O O Hf O O O O O Hf Hf O O O O Hf O Hf O O P O O O O P P O O O P Li O Li O O O O O P O P O O", "tags": "001010011000010001111111000001010000111000110110110101100110010001101110211221221112112121212112221212111221111211212211222211222212122112121221111111111111111111111111", "positions_angstrom": [[4.132, 8.754, 6.068], [2.688, 8.373, 5.367], [9.557, 9.451, 11.629], [7.721, 10.191, 6.43], [8.708, 8.352, 12.452], [3.812, 10.216, 6.676], [1.936, 1.716, 6.187], [4.049, 2.725, 10.391], [4.098, 8.806, 12.481], [5.612, 3.394, 6.78], [0.353, 2.418, 8.277], [10.269, 0.332, 6.783], [8.254, 7.881, 8.604], [9.412, 2.926, 10.504], [8.756, 3.938, 8.039], [3.432, 5.638, 8.487], [9.342, 2.672, 8.87], [1.729, 1.237, 10.627], [1.902, 7.245, 12.196], [6.568, 1.919, 10.437], [3.483, 7.483, 11.762], [5.931, 4.537, 10.693], [8.149, 1.866, 12.572], [1.28, 6.249, 9.91], [0.407, 1.832, 6.738], [3.043, 1.366, 8.456], [9.001, 9.326, 8.587], [4.945, 4.82, 6.357], [0.233, 7.231, 5.688], [0.03, 8.51, 10.667], [9.237, 6.753, 6.126], [3.41, 7.758, 10.136], [8.638, 3.799, 6.412], [2.546, 6.866, 9.112], [3.883, 5.871, 6.932], [1.753, 7.31, 6.214], [0.631, 7.048, 11.161], [7.156, 0.968, 11.626], [4.081, 0.116, 10.538], [9.83, 2.774, 5.911], [2.514, 5.866, 6.036], [5.71, 3.415, 8.384], [0.472, 2.193, 12.598], [1.38, 0.902, 12.176], [7.04, 8.724, 6.21], [0.589, 3.588, 15.188], [0.246, 10.251, 12.42], [8.46, 1.379, 8.392], [5.576, 3.154, 9.988], [8.319, 10.41, 11.068], [4.424, 7.41, 6.956], [8.368, 6.977, 11.641], [5.634, 8.903, 5.406], [5.785, 5.27, 12.161], [9.486, 2.688, 12.14], [9.16, 6.843, 7.749], [8.917, 5.226, 5.699], [3.22, 1.386, 10.017], [7.968, 7.356, 10.083], [3.354, 1.25, 6.888], [6.888, 8.104, 7.732], [9.824, 6.202, 11.628], [7.098, 3.296, 6.115], [4.581, 2.198, 6.376], [8.854, 0.055, 7.542], [2.889, 0.603, 12.82], [5.822, 0.368, 12.425], [1.863, 7.658, 7.833], [7.151, 6.176, 12.247], [4.462, 6.259, 12.065], [4.262, 10.371, 12.132], [8.114, 7.74, 5.464], [9.16, 1.558, 24.579], [6.951, 1.523, 19.156], [8.136, 5.162, 21.043], [6.351, 1.556, 24.629], [9.161, 5.06, 24.577], [5.361, 7.023, 18.752], [1.421, 3.307, 22.818], [3.916, 8.557, 24.58], [2.491, 5.437, 16.98], [0.118, 8.604, 20.728], [1.716, 8.753, 19.224], [10.455, 10.305, 24.206], [0.271, 3.178, 17.754], [4.158, 3.188, 20.461], [3.911, 1.563, 24.575], [2.39, 3.625, 19.575], [7.788, 1.558, 23.106], [4.769, 5.0, 20.754], [3.952, 6.806, 22.62], [2.66, 8.386, 17.492], [9.167, 8.559, 24.58], [4.508, 3.628, 16.254], [0.032, 4.986, 20.196], [3.908, 5.06, 24.581], [6.35, 5.056, 24.631], [3.946, 3.314, 22.62], [3.774, 6.843, 17.364], [5.205, 6.807, 24.206], [6.903, 8.452, 19.097], [2.54, 5.058, 23.104], [9.163, 3.462, 20.488], [9.512, 6.813, 20.588], [4.348, 6.919, 20.518], [6.671, 3.308, 22.817], [10.458, 6.807, 24.202], [2.622, 2.29, 17.404], [8.048, 8.355, 20.901], [8.083, 1.526, 20.976], [0.031, 1.81, 20.386], [9.197, 3.306, 22.623], [1.291, 5.051, 18.459], [1.634, 1.608, 19.145], [7.788, 5.058, 23.106], [4.244, 10.348, 20.56], [9.2, 10.306, 22.622], [1.101, 5.058, 24.628], [9.754, 5.864, 14.727], [9.546, 10.386, 20.473], [1.101, 1.556, 24.633], [6.357, 8.559, 24.632], [6.674, 10.306, 22.814], [5.2, 3.308, 24.204], [9.811, 8.171, 16.741], [5.472, 8.737, 20.597], [6.676, 6.809, 22.82], [5.208, 10.306, 24.204], [1.424, 10.308, 22.818], [3.951, 10.304, 22.623], [0.424, 10.344, 18.848], [9.201, 6.809, 22.62], [5.452, 1.498, 20.606], [2.543, 8.558, 23.106], [2.537, 1.558, 23.107], [2.821, 1.551, 20.977], [5.502, 10.115, 18.35], [1.427, 6.809, 22.812], [2.778, 6.49, 19.379], [10.451, 3.306, 24.206], [10.194, 1.311, 16.211], [7.792, 8.558, 23.107], [1.107, 8.556, 24.629], [2.911, 8.616, 20.929], [5.678, 0.198, 16.896], [8.553, 7.074, 18.719], [8.058, 10.256, 19.1], [2.914, 10.494, 19.085], [7.071, 8.291, 17.07], [9.757, 7.017, 17.65], [9.765, 4.421, 14.63], [4.466, 1.093, 16.514], [6.908, 1.068, 17.011], [10.005, 5.568, 17.305], [6.327, 8.157, 15.731], [9.86, 10.056, 16.759], [5.128, 7.186, 15.902], [5.659, 4.276, 15.035], [0.437, 7.114, 18.753], [8.934, 3.538, 15.777], [7.982, 3.126, 18.94], [9.365, 3.942, 13.217], [5.692, 4.265, 13.341], [10.263, 2.781, 16.328], [5.558, 9.658, 15.774], [4.092, 2.534, 17.137], [4.89, 2.597, 18.503], [7.096, 8.046, 14.512]]}, "structure_after_r2SCAN": {"cell_angstrom": [10.5, 10.5, 30.0], "elements": "Si O Si O O O O O O Si O O Si O O O Si O O O Si O O O Si O O O O O Si O Si Si Si Si Si Si O O O O O Si Si O O O Si O O Si O Si Si O O Si O Si O O O O Si O O O O O Si O O Hf O O O O O O O O Hf Hf O Hf O O Hf O O O O O O O O O Hf Hf Hf Hf Hf Hf Hf O Hf O O O O O Hf Hf Hf Hf O O O Hf O O O Hf O O O Hf O O O O O Hf Hf O O O O Hf O Hf O O P O O O O P P O O O P Li O Li O O O O O P O P O O", "tags": "001010011000010001111111000001010000111000110110110101100110010001101110211221221112112121212112221212111221111211212211222211222212122112121221111111111111111111111111", "positions_angstrom": [[4.132, 8.754, 6.068], [2.688, 8.373, 5.367], [9.5, 9.533, 11.61], [7.721, 10.191, 6.43], [8.671, 8.443, 12.485], [3.812, 10.216, 6.676], [1.936, 1.716, 6.187], [4.014, 2.825, 10.381], [4.0, 8.913, 12.472], [5.612, 3.394, 6.78], [0.353, 2.418, 8.277], [10.269, 0.332, 6.783], [8.254, 7.881, 8.604], [9.376, 2.926, 10.501], [8.756, 3.938, 8.039], [3.432, 5.638, 8.487], [9.342, 2.672, 8.87], [1.683, 1.408, 10.648], [1.875, 7.324, 12.203], [6.54, 2.021, 10.477], [3.454, 7.559, 11.761], [5.9, 4.635, 10.687], [8.125, 1.872, 12.612], [1.264, 6.304, 9.931], [0.407, 1.832, 6.738], [3.043, 1.366, 8.456], [9.001, 9.326, 8.587], [4.945, 4.82, 6.357], [0.233, 7.231, 5.688], [0.005, 8.593, 10.692], [9.237, 6.753, 6.126], [3.406, 7.776, 10.133], [8.638, 3.799, 6.412], [2.546, 6.866, 9.112], [3.883, 5.871, 6.932], [1.753, 7.31, 6.214], [0.613, 7.127, 11.16], [7.097, 1.029, 11.633], [3.997, 0.212, 10.56], [9.83, 2.774, 5.911], [2.514, 5.866, 6.036], [5.71, 3.415, 8.384], [0.398, 2.33, 12.661], [1.315, 1.048, 12.181], [7.04, 8.724, 6.21], [-0.006, 3.852, 15.228], [0.158, 10.4, 12.387], [8.46, 1.379, 8.392], [5.548, 3.24, 9.988], [8.237, 10.459, 11.054], [4.424, 7.41, 6.956], [8.341, 7.054, 11.666], [5.634, 8.903, 5.406], [5.758, 5.351, 12.164], [9.41, 2.75, 12.126], [9.16, 6.843, 7.749], [8.917, 5.226, 5.699], [3.173, 1.494, 10.011], [7.961, 7.402, 10.104], [3.354, 1.25, 6.888], [6.888, 8.104, 7.732], [9.806, 6.299, 11.649], [7.098, 3.296, 6.115], [4.581, 2.198, 6.376], [8.854, 0.055, 7.542], [2.813, 0.72, 12.842], [5.752, 0.46, 12.436], [1.863, 7.658, 7.833], [7.118, 6.269, 12.291], [4.436, 6.349, 12.118], [4.186, 10.475, 12.143], [8.114, 7.74, 5.464], [8.063, 2.189, 24.466], [5.857, 2.166, 19.029], [7.032, 5.782, 20.94], [5.254, 2.187, 24.517], [8.064, 5.691, 24.464], [4.215, 7.653, 18.602], [0.324, 3.938, 22.705], [2.82, 9.188, 24.468], [1.427, 6.033, 16.9], [-0.986, 9.188, 20.64], [0.608, 9.362, 19.113], [9.358, 10.936, 24.093], [-0.756, 3.662, 17.705], [3.055, 3.811, 20.322], [2.814, 2.194, 24.462], [1.295, 4.25, 19.475], [6.692, 2.188, 22.994], [3.632, 5.632, 20.634], [2.855, 7.437, 22.508], [1.551, 8.995, 17.389], [8.07, 9.19, 24.467], [3.445, 4.221, 16.067], [-1.067, 5.618, 20.092], [2.811, 5.691, 24.468], [5.253, 5.687, 24.518], [2.849, 3.945, 22.508], [2.687, 7.485, 17.182], [4.108, 7.438, 24.093], [5.8, 9.089, 18.949], [1.443, 5.689, 22.992], [8.074, 4.085, 20.372], [8.4, 7.437, 20.459], [3.219, 7.546, 20.371], [5.574, 3.938, 22.704], [9.361, 7.438, 24.089], [1.589, 2.885, 17.316], [6.934, 8.971, 20.784], [6.976, 2.167, 20.872], [-1.068, 2.442, 20.31], [8.1, 3.937, 22.51], [0.199, 5.667, 18.343], [0.518, 2.212, 19.032], [6.691, 5.688, 22.993], [3.135, 10.974, 20.45], [8.103, 10.937, 22.509], [0.005, 5.689, 24.515], [9.365, 6.14, 14.516], [8.436, 11.004, 20.364], [0.004, 2.187, 24.521], [5.26, 9.19, 24.519], [5.578, 10.937, 22.701], [4.104, 3.938, 24.091], [8.666, 8.666, 16.531], [4.36, 9.371, 20.444], [5.579, 7.44, 22.707], [4.111, 10.936, 24.092], [0.328, 10.939, 22.705], [2.854, 10.935, 22.51], [-0.66, 10.958, 18.849], [8.104, 7.44, 22.507], [4.347, 2.115, 20.47], [1.447, 9.189, 22.994], [1.44, 2.189, 22.994], [1.726, 2.177, 20.869], [4.443, 10.734, 18.15], [0.33, 7.44, 22.699], [1.617, 7.127, 19.297], [9.354, 3.937, 24.094], [9.374, 1.68, 16.219], [6.696, 9.188, 22.995], [0.011, 9.187, 24.516], [1.808, 9.246, 20.83], [4.664, 0.855, 16.725], [7.433, 7.675, 18.59], [6.934, 10.884, 19.017], [1.828, 11.104, 18.969], [5.973, 8.891, 16.951], [8.628, 7.572, 17.506], [9.302, 4.7, 14.441], [3.428, 1.718, 16.356], [5.863, 1.761, 16.892], [8.87, 6.108, 17.212], [5.292, 8.794, 15.577], [8.822, 10.381, 15.789], [4.004, 7.947, 15.725], [4.781, 4.308, 14.794], [-0.69, 7.74, 18.59], [8.268, 3.923, 15.501], [6.89, 3.762, 18.835], [9.151, 4.107, 13.041], [5.657, 4.322, 13.33], [9.464, 3.153, 16.246], [4.658, 10.359, 15.557], [3.036, 3.154, 16.991], [3.835, 3.254, 18.36], [6.148, 8.59, 14.429]]}, "run_times": ["melt and quench of 2 cells with the learned potential PET-MAD, 64 runs (168 atoms): 2,181 to 4,657 s each on 4 vCPUs (AMD EPYC, Intel Xeon).", "r²SCAN relaxation, 128 runs (168 atoms): 106 to 568 s each on 16 vCPUs (AMD EPYC, Intel Xeon).", "HSE06 single point, 4 runs (168 atoms): 390 to 736 s each on 16 vCPUs (AMD EPYC, Intel Xeon)."]}